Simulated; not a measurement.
{"formula": "Cu2GaAlTe4", "space_group": "I-4", "property": "band gap", "method": {"name": "HSE06, without phonons or spin–orbit coupling, but for the values that name the coupling", "program": "dft", "known_error": "In our tests on 80 compounds of Cu or Ag, HSE06 missed the measured gap by 0.35 eV on average, and was usually too narrow."}, "notes": ["The change that spin–orbit coupling makes to the gap is from HSE06 made self-consistent with it.", "Coordinates of k are in the reciprocal axes of the conventional cell."], "structure": {"cell": {"a": 6.009, "c": 11.951}, "sites": [["Cu", "2a", 0, 0, 0], ["Cu", "2c", 0, 0.5, 0.25], ["Ga", "2b", 0, 0, 0.5], ["Al", "2d", 0, 0.5, 0.75], ["Te", "8g", 0.2395, 0.2497, 0.1253]], "relaxed_in": "r²SCAN+rVV10", "starting_structure": "a calculated one from the Open Quantum Materials Database"}, "values": {"band_gap_eV": 1.59, "gap_type": "indirect", "valence_top_at": "Γ", "conduction_bottom_at": "zone-boundary point k = (0.5, 0.5, 0)", "least_direct_gap_eV": 1.71, "least_direct_gap_at": "Γ", "band_gap_with_spin_orbit_eV": 1.37, "least_direct_gap_with_spin_orbit_eV": 1.48}, "measured": ["Measured on AlGa(CuTe2)2 (alloy, I-42d): band gap 1.65 eV (film, optical absorption).", "Measured on AlGa(CuTe2)2 (alloy, I-42d): band gap 1.42 eV (nanostructure).", "Measured on AlGa(CuTe2)2 (alloy, I-42d): band gap 1.45 eV (nanostructure)."], "ground_state": {"method": "r²SCAN+rVV10", "program": "dft", "energy_above_hull_meV_per_atom": 1, "band_gap_eV": 0.98, "band_gap_with_spin_orbit_eV": 0.82, "magnetic_order": "none"}, "run_times": {"this_property": ["HSE06 single point with band energies (8 atoms, 75 k-points, bands at 4 k-points): 74 s on 16 vCPUs (AMD EPYC).", "HSE06 single point (8 atoms, 16 k-points): 10 s on 16 vCPUs (AMD EPYC).", "HSE06+SOC single point (8 atoms, 16 k-points): 3.0 min on 16 vCPUs (Intel Xeon).", "Together these used 71 vCPU-minutes."]}}